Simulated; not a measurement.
{"formula": "CaSn(SO4)3", "space_group": "R3c", "property": "Mössbauer parameters", "of": {"nucleus": "119Sn"}, "method": {"name": "r²SCAN", "program": "dft", "known_error": "In our tests its isomer shifts missed 27 measured ones by 0.12 mm/s on average, and its splittings were typically a quarter off, and too large for tin(II)."}, "notes": ["The parameters are for atoms at rest. Velocities are for the γ ray of 23.87 keV. The splitting has the sign of eQVzz, for the excited level's tabulated quadrupole moment Q of −132 mb (Stone, IAEA, INDC(NDS)-0833, 2021).", "The isomer shift is against CaSnO₃ or SnO₂, from the density at the nucleus by a straight line that is fitted to the measured shifts of 27 sites. How well it ranks similar crystals hasn't been tested.", "Spin–orbit coupling is left out, which can move the gradients at and beside Sn. In our tests it moved some heavy elements' by next to nothing, and Bi's in Bi₂Se₃ by over half.", "The remaining notes are on the crystal's structure and ground state.", "The gap in r²SCAN is typically 20 to 30% too narrow, by our tests."], "caution": "The crystal's structure or ground state is in some doubt; see the notes after the results.", "structure": {"cell": {"a": 8.771, "c": 23.347}, "sites": [["Ca", "6a", 0, 0, -0.0019], ["Sn", "6a", 0, 0, 0.2083], ["S", "18b", 0.0803, 0.3644, 0.2786], ["O", "18b", 0.101, 0.2096, 0.2628], ["O", "18b", 0.0703, 0.4294, 0.6322], ["O", "18b", 0.1308, 0.4866, 0.2315], ["O", "18b", 0.2111, 0.4408, 0.3277]], "relaxed_in": "r²SCAN", "starting_structure": "a calculated one from the Materials Project"}, "values": {"sites": {"Sn": {"isomer_shift_mm_per_s": -0.24, "quadrupole_splitting_mm_per_s": 0.13, "Vzz_1e21_V_per_m2": -1.58, "asymmetry": 0, "Vzz_axis": "along c"}}}, "ground_state": {"method": "r²SCAN", "program": "dft", "energy_above_hull_meV_per_atom": 0, "magnetic_order": "none"}, "notes_on_the_results": {"notes": ["By Löwdin's projections, Sn's valence shell holds 0.75 s and 1.36 p electrons, of which the p orbital along the axis of Vzz holds 0.46 electrons, and the two across it 0.45 each on average. These counts move charge from anions to cations, so they compare only between sites with like neighbours, and to about 0.03 electron. In our tests an imbalance of under 0.2 electron followed the gradient poorly. In a few test crystals an s electron was worth about +3.6 mm/s of shift, and a p electron −0.4.", "The remaining notes are on the crystal's structure and ground state.", "The crystal's relaxation moved far from the starting structure."]}, "run_times": {"this_property": ["r²SCAN single point with electric field gradients (34 atoms, 108 k-points): 20 s on 16 vCPUs (AMD EPYC).", "r²SCAN single point (34 atoms, 108 k-points): 21 s on 16 vCPUs (AMD EPYC).", "Together these used 11 vCPU-minutes."]}}